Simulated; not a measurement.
{"formula": "YCu2In", "space_group": "Pmma", "property": "plasma frequency and Fermi velocity", "method": {"name": "r²SCAN", "program": "The DFT code and BoltzTraP2 26.3.1", "known_error": "In our tests on 28 metals, its plasma frequencies missed the measured ones by 13% in the median and were mostly too high, most of all in the magnets Fe and FeSn, at 1.7 and 2.6 times the measured."}, "notes": ["BoltzTraP2 interpolated the bands from 240 irreducible k-points. The sums over the Fermi surface are at 300 K, without spin–orbit coupling. The plasma frequency is Drude's, unscreened. All electrons are taken to have one mean free path λ, which isn't calculated. Correlations that make electrons heavier are left out."], "values": {"plasma_frequency_eV": 3.75, "rms_fermi_velocity_1e5_m_per_s": 4.18, "resistivity_times_mean_free_path_1e-16_ohm_m2": 16.0, "lowest_plasma_frequency_eV": 3.08, "highest_plasma_frequency_eV": 4.26, "resistivity_times_mean_free_path_along_best_axis_1e-16_ohm_m2": 12.1, "resistivity_times_mean_free_path_along_worst_axis_1e-16_ohm_m2": 23.3}, "structure": {"cell": {"a": 4.998, "b": 4.199, "c": 7.092}, "sites": [["Y", "2e", 0.25, 0, 0.2945], ["Cu", "2b", 0, 0.5, 0], ["Cu", "2e", 0.25, 0, 0.9024], ["In", "2f", 0.25, 0.5, 0.6525]], "relaxed_in": "r²SCAN", "starting_structure": "a calculated one from the Alexandria database"}, "ground_state": {"method": "r²SCAN", "program": "dft", "energy_above_hull_meV_per_atom": 36, "magnetic_order": "none"}, "notes_on_the_results": {"notes": ["The plasma frequency is 4.26 eV along b, 3.80 along a and 3.08 along c, with a root mean square of 3.75. On their own k-mesh, these sums have 0.57 states per eV and atom at the Fermi level.", "The resistivity times λ is 12.1 × 10⁻¹⁶ Ω m² along b, 16.0 along a and 23.3 along c, with a harmonic mean of 16.0."]}, "run_times": {"this_property": ["r²SCAN single point with band energies (8 atoms, 320 k-points, bands at 96 k-points): 37 s on 4 vCPUs (Intel Xeon).", "r²SCAN single point with band energies, 2 runs (8 atoms, 320 k-points): 14 s (bands at 240 k-points) and 19 s (bands at 320 k-points) on 16 vCPUs (Intel Xeon).", "BoltzTraP2, band interpolation and Boltzmann transport, 2 runs (8 atoms, 6 bands): 4 s (96 irreducible k-points) and 5 s (240 irreducible k-points) on 4 vCPUs (Intel Xeon).", "Together these used 12 vCPU-minutes."]}}